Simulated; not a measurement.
{"formula": "C12H10CuN4O11", "space_group": "P-1", "property": "magnetic ground state among collinear orders", "method": {"name": "r²SCAN+rVV10", "program": "dft", "known_error": "On insulators without a U in our tests, it told rightly whether a magnet has a net moment or is an antiferromagnet in 124 of 135, missed measured ordered moments by 0.4 μB on average, and gave an order to 9 of 22 that really have none. Its competing phases and elements may have used any of our builds. Put on one zero, their energies agreed within 0.13 meV per atom in nine of ten, but about one magnetic run in fifty ended in another state."}, "notes": ["The moments are spins alone, and a site's is that within a sphere whose radius is about 0.4 of its atom's shortest bond.", "A label such as O3 counts that element's sites, in the structure's order.", "This is the lowest state found from 17 collinear starts.", "Without a U, the gap in r²SCAN+rVV10 of a compound with moments on an open d shell can be several times too narrow."], "caution": "Some of these results are doubtful; see the notes after them.", "structure": {"cell": {"a": 6.169, "b": 9.657, "c": 13.549, "alpha": 76.59, "beta": 82.87, "gamma": 80.03}, "sites": [["Cu", "2i", 0.2226, 0.3732, 0.2902], ["C", "2i", 0.0281, 0.9078, 0.8392], ["C", "2i", 0.09, 0.1608, 0.2107], ["C", "2i", 0.1371, 0.6206, 0.8375], ["C", "2i", 0.2072, 0.8275, 0.8892], ["C", "2i", 0.2805, 0.0878, 0.2669], ["C", "2i", 0.2632, 0.6819, 0.8889], ["C", "2i", 0.3383, 0.9021, 0.94], ["C", "2i", 0.3703, 0.9448, 0.2718], ["C", "2i", 0.3557, 0.2673, 0.6671], ["C", "2i", 0.3634, 0.0272, 0.6218], ["C", "2i", 0.4491, 0.113, 0.6721], ["C", "2i", 0.4607, 0.8845, 0.6311], ["O", "2i", 0.038, 0.5847, 0.5859], ["O", "2i", 0.0667, 0.8108, 0.5285], ["O", "2i", 0.1045, 0.579, 0.2459], ["O", "2i", 0.1626, 0.7655, 0.1277], ["O", "2i", 0.2291, 0.3215, 0.5925], ["O", "2i", 0.2671, 0.024, 0.9531], ["O", "2i", 0.2701, 0.6491, 0.456], ["O", "2i", 0.3571, 0.5564, 0.1216], ["O", "2i", 0.4446, 0.4278, 0.3631], ["O", "2i", 0.4001, 0.3327, 0.7275], ["O", "2i", 0.4694, 0.1704, 0.0365], ["N", "2i", 0.0348, 0.3021, 0.2109], ["N", "2i", 0.1263, 0.6846, 0.5219], ["N", "2i", 0.2119, 0.636, 0.1622], ["N", "2i", 0.3674, 0.1713, 0.3142], ["H", "2i", 0.0148, 0.9788, 0.1601], ["H", "2i", 0.1614, 0.4248, 0.5926], ["H", "2i", 0.1744, 0.5079, 0.8336], ["H", "2i", 0.2236, 0.0687, 0.5767], ["H", "2i", 0.3031, 0.8776, 0.233], ["H", "2i", 0.3622, 0.4751, 0.416], ["H", "2i", 0.4004, 0.6175, 0.9281], ["H", "2i", 0.3913, 0.1128, 0.0015], ["H", "2i", 0.4003, 0.8124, 0.5943], ["H", "2i", 0.5201, 0.5063, 0.32]], "relaxed_in": "r²SCAN+rVV10", "starting_structure": "a measured one from the Crystallography Open Database"}, "values": {"magnetic_order": "ferromagnetic", "kind_of_order_is_decided_in_this_method": false, "net_moment_μB_per_formula_unit": 1.0, "magnetisation_T": 0.03, "site_moments_μB": {"Cu": 0.67, "O3": 0.06, "N1": 0.06, "N4": 0.06}}, "ground_state": {"method": "r²SCAN+rVV10", "program": "dft", "energy_above_hull_meV_per_atom": 372}, "notes_on_the_results": {"notes": ["The lowest orders that were compared lie within 1 meV per magnetic atom of each other, so in this method the crystal would order only below about 10 K, if at all, unless other pairs of spins couple more strongly.", "Its volume ends 5% smaller than in the measured structure from which it began. The calculation leaves out thermal and zero-point expansion.", "The magnetic order is undecided, since the lowest states are too close to rank with confidence. One of them has opposed spins and no net moment, and the values are for another."]}}